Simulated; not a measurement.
{"formula": "CuSb2S4", "space_group": "Fd-3m", "property": "orbital make-up of the electronic states", "method": {"name": "r²SCAN, with Löwdin's projections of the states", "program": "our DFT code", "known_error": "In our tests on 61 crystals, our DFT code and VASP agreed within 0.05 eV on a centre and 1 point on a share nine times in ten, but another choice of orbitals often changes a share by 10 to 60% of itself, and typically moves a centre by 0.1 eV, or by 0.3 for an early metal's d and 0.7 for a metal's p."}, "notes": ["Our DFT code projects the states on free atoms' orbitals, made orthogonal by Löwdin's method, and our own script averages over energy, so counts and shares are approximate.", "A shell's centre is the mean energy of the middle 80% of its filled states, over all its element's atoms, and its marks are the means around their 10% and 90% points. Its count includes its share of the bonds, so a formally empty shell has one too.", "Energies are from the Fermi level, and states are counted down to −12 eV, or −17 for Sb 5s, Sb 5p and S 3p. A shell may have gaps between its marks, so its centre is a mean and needn't be a level. Weight in a distant band can pull a mark far out, and the centre too.", "Densities of states are of both spins, and are converged to about 5%, except beside narrow peaks and in dips. Those at the Fermi level are averaged over about 0.1 eV, so beside a steep edge they take in its tail.", "The rest of the states lies in shells that aren't named, such as most elements' outer s, or in no orbital, as between the atoms. Most metals' empty p shells aren't projected on, so their neighbours' counts and shares take in part of that weight.", "These states are calculated without spin–orbit coupling, which would split Sb 5p."], "values": {"filled_shells": {"Cu 3d": {"electrons_per_atom": 9.6, "centre_eV": -2.38, "lower_mark_eV": -4.0, "upper_mark_eV": -1.1}, "Sb 5s": {"electrons_per_atom": 1.9, "centre_eV": -8.54, "lower_mark_eV": -13.7, "upper_mark_eV": -0.9}, "Sb 5p": {"electrons_per_atom": 2.3, "centre_eV": null, "lower_mark_eV": null, "upper_mark_eV": -2.2}, "S 3p": {"electrons_per_atom": 4.6, "centre_eV": -3.37, "lower_mark_eV": -6.4, "upper_mark_eV": -0.8}}, "states_at_the_fermi_level_per_eV_per_atom": 0.31, "mean_states_per_eV_per_atom_in_ranges_from_the_fermi_level": {"−1.5 to 0 eV": 0.62, "−0.3 to 0 eV": 0.53, "0 to 0.3 eV": 0.26, "0 to 1.5 eV": 0.1}, "shares_at_the_fermi_level_percent": {"S 3p": 66, "Sb 5s": 18, "Cu 3d": 10, "Sb 5p": 3, "the rest": 3}, "states_at_the_fermi_level_per_eV_per_atom_of_its_element": {"Cu 3d": 0.21, "Sb 5s": 0.2, "Sb 5p": 0.029, "S 3p": 0.36}}, "structure": {"origin_choice": 2, "cell": {"a": 10.76}, "sites": [["Cu", "8a", 0.125, 0.125, 0.125], ["Sb", "16d", 0.5, 0.5, 0.5], ["S", "32e", 0.2474, 0.2474, 0.2474]], "relaxed_in": "r²SCAN", "starting_structure": "a calculated one from the Alexandria database"}, "ground_state": {"method": "r²SCAN", "program": "our DFT code", "energy_above_hull_meV_per_atom": 78, "magnetic_order": "none"}, "notes_on_the_results": {"notes": ["Part of Sb 5p lies far down, among the s bands, which pull its lower mark down to −13.5 eV, and can pull its centre too, which comes out at −5.41 eV, so neither is given as a value.", "Within 1.5 eV of the Fermi level the density of states, per eV and atom and averaged over about 0.1 eV, is highest (0.91) at the lower end of that range. Unaveraged, it is under 0.002, as in a gap or a very light band, from about +0.39 to +0.99 eV."]}, "run_times": {"this_property": ["Our DFT code, r²SCAN single point with density of states (14 atoms, 6×6×6 k-mesh, 11×11×11 k-mesh for the density of states): 13 s on 16 vCPUs (AMD EPYC)."]}}